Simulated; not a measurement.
{"formula": "NbTcO4", "space_group": "I4_1md", "property": "Bader charges", "method": {"name": "r²SCAN, with Bader's analysis of the density", "program": "our DFT code", "known_error": "In our tests on over 100 crystals, our DFT code's and VASP's mean charges of an element differed by 0.01 e in the median, and by about 0.3 e at most, in perchlorates, where our DFT code's match a calculation with all the electrons."}, "notes": ["Sites are numbered by element in the order of the structure's list, and are given only where an element's atoms differ by 0.05 e or more.", "A Bader charge is not an oxidation state: in a salt it's usually smaller, and in an alloy it also counts how the atoms share the space.", "Our own script averages the atoms' charges, and gives any maximum of the density on a bond between two like atoms of a non-metal or metalloid to those atoms.", "The remaining notes are on the crystal's structure and ground state.", "r²SCAN can choose the wrong magnetic order, or give one to a crystal that really has none."], "caution": "The crystal's structure or ground state is in some doubt; see the notes after the results.", "values": {"mean_charges_e": {"Nb": 2.69, "Tc": 1.92, "O": -1.15}, "charges_of_unlike_sites_e": {"O1": -1.11, "O2": -1.2}, "mean_basin_volumes_Å3": {"Nb": 9.4, "Tc": 10.9, "O": 11.9}}, "structure": {"cell": {"a": 6.864, "c": 5.757}, "sites": [["Nb", "4a", 0, 0, 0], ["Tc", "4a", 0, 0, 0.466], ["O", "8b", 0, 0.285, 0.4746], ["O", "8b", 0, 0.2972, 0.9822]], "relaxed_in": "r²SCAN", "starting_structure": "a calculated one from the Alexandria database"}, "ground_state": {"method": "r²SCAN", "program": "our DFT code", "energy_above_hull_meV_per_atom": 8, "magnetic_order": "antiferromagnetic"}, "notes_on_the_results": {"notes": ["The remaining notes are on the crystal's structure and ground state.", "Without a U, the gap in r²SCAN of a compound with moments on an open d shell can be several times too narrow."]}, "run_times": {"this_property": ["Our DFT code, r²SCAN single point with Bader charges (12 atoms, 7×7×7 k-mesh, spin-polarised): 31 s on 16 vCPUs (Intel Xeon)."]}}